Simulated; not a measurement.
{"formula": "Na3V(AsO4)(CO3)", "space_group": "P2_1/m", "property": "electric field gradients and quadrupole couplings", "method": {"name": "r²SCAN+U (U = 1 eV on V)", "program": "dft", "known_error": "In our tests on 74 crystals, none a known magnet or with a U, 83 quadrupole couplings lay typically 10% from the measured ones, but small ones can be far off, and in four salts with nearly degenerate d orbitals Fe's Mössbauer splittings were mostly 1.6 to 3 times too large."}, "notes": ["The gradients are for atoms at rest. Vzz is the tensor's principal value of largest size. A coupling is the size of eQVzz/h, for the isotope's tabulated quadrupole moment Q (Stone, IAEA, INDC(NDS)-0833, 2021). A site's number counts its element's sites in the structure's order.", "The gradients are those of the magnetic state, whose order, uneven filling of the orbitals or slight distortion can give a site a gradient or an asymmetry that the structure's symmetry forbids. Where it makes a site's atoms differ, the largest is given. An NQR line leaves out the hyperfine field of that order, which would split it.", "The remaining notes are on the crystal's structure and ground state.", "In our tests on oxides, the gap in r²SCAN with a U missed measured ones by 0.5 eV on average, and was about as often too wide as too narrow.", "r²SCAN+U can choose the wrong magnetic order, or give one to a crystal that really has none."], "caution": "Some of these results are doubtful; see the notes after them.", "structure": {"cell": {"a": 5.191, "b": 6.874, "c": 9.029, "beta": 91.08}, "sites": [["Na", "2e", 0.2273, 0.25, 0.0808], ["Na", "4f", 0.2518, 0.5062, 0.7375], ["V", "2e", 0.7787, 0.25, 0.662], ["C", "2e", 0.7139, 0.25, 0.9445], ["As", "2e", 0.2936, 0.25, 0.4133], ["O", "2e", 0.1558, 0.25, 0.5805], ["O", "2e", 0.5137, 0.25, 0.8566], ["O", "2e", 0.6183, 0.25, 0.441], ["O", "2e", 0.6913, 0.25, 0.0852], ["O", "2e", 0.9383, 0.25, 0.8846], ["O", "4f", 0.211, 0.0572, 0.3052]], "relaxed_in": "r²SCAN+U (U = 1 eV on V)", "starting_structure": "a calculated one from the Materials Project"}, "values": {"sites": {"Na1": {"Vzz_1e21_V_per_m2": 1.68, "asymmetry": 0.84, "isotope": "23Na", "quadrupole_coupling_size_MHz": 4.22, "highest_NQR_line_MHz": 2.35}, "Na2": {"Vzz_1e21_V_per_m2": -0.96, "asymmetry": 0.69, "isotope": "23Na", "quadrupole_coupling_size_MHz": 2.41, "highest_NQR_line_MHz": 1.3}, "V": {"Vzz_1e21_V_per_m2": 2.13, "asymmetry": 0.64, "isotope": "51V", "quadrupole_coupling_size_MHz": 2.67, "highest_NQR_line_MHz": 0.548}, "C": {"Vzz_1e21_V_per_m2": 2.95, "asymmetry": 0.09}, "As": {"Vzz_1e21_V_per_m2": -0.8, "asymmetry": 0.68, "Vzz_axis": "towards a neighbouring O", "isotope": "75As", "quadrupole_coupling_size_MHz": 6.04, "highest_NQR_line_MHz": 3.24}, "O1": {"Vzz_1e21_V_per_m2": 12.8, "asymmetry": 0.11, "isotope": "17O", "quadrupole_coupling_size_MHz": 7.91, "highest_NQR_line_MHz": 2.37}, "O2": {"Vzz_1e21_V_per_m2": 11.6, "asymmetry": 0.67, "isotope": "17O", "quadrupole_coupling_size_MHz": 7.18, "highest_NQR_line_MHz": 2.01}, "O3": {"Vzz_1e21_V_per_m2": 12.0, "asymmetry": 0.19, "isotope": "17O", "quadrupole_coupling_size_MHz": 7.4, "highest_NQR_line_MHz": 2.2}, "O4": {"Vzz_1e21_V_per_m2": 11.7, "asymmetry": 0.97, "isotope": "17O", "quadrupole_coupling_size_MHz": 7.27, "highest_NQR_line_MHz": 1.93}, "O5": {"Vzz_1e21_V_per_m2": 11.5, "asymmetry": 0.7, "isotope": "17O", "quadrupole_coupling_size_MHz": 7.1, "highest_NQR_line_MHz": 1.97}, "O6": {"Vzz_1e21_V_per_m2": 12.1, "asymmetry": 0.1, "isotope": "17O", "quadrupole_coupling_size_MHz": 7.51, "highest_NQR_line_MHz": 2.25}}}, "ground_state": {"method": "r²SCAN+U", "program": "dft", "energy_above_hull_meV_per_atom": 57, "magnetic_order": "antiferromagnetic"}, "notes_on_the_results": {"notes": ["By Löwdin's projections, As's p orbital along the axis of Vzz holds 0.68 electrons, and the two across it 0.68 each on average. These counts move charge from anions to cations, so they compare only between sites with like neighbours, and to about 0.03 electron. In our tests an imbalance of under 0.2 electron followed the gradient poorly.", "Where the asymmetry is near 1, Vzz's sign and axis say little."]}, "run_times": {"this_property": ["r²SCAN+U single point with electric field gradients (52 atoms, 64 k-points, spin-polarised): 34 s on 16 vCPUs (AMD EPYC).", "r²SCAN+U single point (52 atoms, 64 k-points, spin-polarised): 2.1 min on 16 vCPUs (Intel Xeon).", "Together these used 43 vCPU-minutes."]}}